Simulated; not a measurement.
{"reaction": "MoO(OH)4 → MoO(OH)3 + OH", "what": "Loss of OH from tetrahydroxooxomolybdenum as a radical, in the gas", "ligands": {"OH": "hydroxo"}, "about": "Each species is calculated as one uncharged molecule in vacuum, in its lowest form found, whatever its form in a real solid, liquid or vapour. Molecules are chosen to fill series, and some have never been made.", "series": ["Loss of X from Mo(O)X4 as a radical, in the gas"], "method": {"program": "The DFT code, in Gaussian basis sets, with all electrons and scalar relativity (X2C).", "structures": "Shapes, conformers and spins were searched with the learned potential OrbMol-v2. The lowest few of each spin were then relaxed in PBE0-D3(BJ), which also gave the harmonic vibrations. That used x2c-TZVPPall on C and H, and the energies' basis on other atoms.", "energies": "Single points on those structures, each with a search for lower electronic states, in x2c-TZVPPall (quadruple zeta from K on) with added diffuse functions, and with no counterpoise correction. Open shells are unrestricted, and so is a singlet where that lowers it. Each species has the spin that is lowest in ωB97M-V, which is the main method. ωB97M(2) is a double hybrid. Its second-order term can fail badly for a partly filled d shell, above all in the first row.", "CCSD(T)": "On restricted Hartree–Fock orbitals, in x2c-TZVPPall, plus MP2's change on going to x2c-QZVPPall with added diffuse functions. Hf to Hg instead have cc-pwCVTZ-PP and cc-pwCVQZ-PP, with core potentials. The valence is correlated, with any shells just under it, and the rest is frozen. It isn't extrapolated to a complete basis.", "thermal_terms": "An ideal gas at 1 bar, of rigid rotors with PBE0-D3(BJ)'s unscaled harmonic vibrations. The entropy of modes under about 100 cm⁻¹ is damped by Grimme's formula. Only one conformer counts, so entropies and free energies of floppy molecules are rough. All the methods share these terms, and the spin–orbit shift.", "charges_and_bond_orders": "Intrinsic charges and spin populations come from the DFT code's own form of intrinsic atomic orbitals, and bond orders are Wiberg–Mayer indices in similar orbitals.", "spin_orbit_coupling": "Its shift is that of self-consistent two-component PBE0, in a triple-zeta basis with spin–orbit core potentials on heavy atoms. A light degenerate radical has its first-order lowering instead, and a free F, Cl or Br atom has its hydride's shift plus that lowering (an atom's from the DFT code's built-in PBE atom)."}, "check_against_measurements": "This reaction counts as unchecked, as the check had too few cases like it. On 30 measured transition metals' bond enthalpies (nearly all to F, Cl or methyl, and none of them to Zr or Hf), ωB97M-V is off by a mean of 18 kJ/mol (4.8%), and passes the marks that were set beforehand.", "check_of_the_search": "Of 139 random reactions that were searched again, with 2.5 times the effort and other random starts, 0 of 263 species and 2 of 32 saddles came out over 4 kJ/mol lower. The largest fall in a barrier was 41 kJ/mol (13%). The reaction enthalpies moved by a mean of 0.1 kJ/mol (0.04%). That leaves out 1 whose repeat hadn't ended.", "products_less_reactants": {"enthalpy_at_298_K_kJ_per_mol": {"ωB97M-V": 286.2, "PBE0-D3(BJ)": 290.1, "r²SCAN-D4": 321.6, "ωB97M(2)": 306.0, "CCSD(T)": 298.7}, "agreement": "The 5 values agree on its sign. They span 35 kJ/mol, or 12% of ωB97M-V's.", "its_parts_kJ_per_mol": {"ωB97M-V electronic energy": 298.1, "spin–orbit shift": -1.0, "PBE0-D3(BJ) zero-point energy": -16.6, "heating to 298 K": 5.7}, "PBE0-D3(BJ)_entropy_at_298_K_J_per_mol_K": 166, "ωB97M-V_Gibbs_energy_at_1_bar_kJ_per_mol": {"298 K": 237, "500 K": 202, "700 K": 168}, "D3(BJ)_dispersion's_part_of_PBE0's_value_kJ_per_mol": 5.5}, "the_broken_bond_in_PBE0-D3(BJ)": {"ligand": "OH", "distances_Å": {"Mo–O": 1.934}, "bond_order": 0.77, "relaxed_force_constant_N_per_m": 250, "ligand's_intrinsic_charge_e": -0.42, "ligand's_Bader_charge_e": -0.56, "electronic_energy_to_part_the_unrelaxed_fragments_kJ_per_mol": 385, "their_relaxation_afterwards_kJ_per_mol": {"the rest": -82, "the ligand": 0}}, "ceilings_on_the_rate": {"method": "A rough ceiling, as no path was searched: the equilibrium constant, times the rate at which the two products would rejoin if every collision of hard spheres 5 Å across did so, and at most kT/h. A barrier to rejoining, a change of spin or the need to line up makes the real rate lower, perhaps by powers of ten. It's the forward rate alone, in the high-pressure limit, so a small molecule at a reactor's pressure can be far slower, and a surface far faster. The rates aren't checked against measurements, and an error of 10 kJ/mol changes one 8-fold at 300 °C. The methods share their entropies, whose error can be tenfold too, and isn't in the spread.", "200 °C": {"log10_of_the_rate_per_s": {"ωB97M-V": -12.8, "PBE0-D3(BJ)": -13.3, "r²SCAN-D4": -16.7, "ωB97M(2)": -15.0, "CCSD(T)": -14.2}, "spread_across_methods_in_powers_of_ten": 3.9, "in_ωB97M-V": {"set_by": "the products' parting", "ΔH_kJ_per_mol": 286, "log10_of_the_prefactor_of_exp(−ΔH/RT)_per_s": 18.8}}, "300 °C": {"log10_of_the_rate_per_s": {"ωB97M-V": -7.3, "PBE0-D3(BJ)": -7.7, "r²SCAN-D4": -10.6, "ωB97M(2)": -9.1, "CCSD(T)": -8.5}, "spread_across_methods_in_powers_of_ten": 3.2, "in_ωB97M-V": {"set_by": "the products' parting", "ΔH_kJ_per_mol": 286, "log10_of_the_prefactor_of_exp(−ΔH/RT)_per_s": 18.7}}, "400 °C": {"log10_of_the_rate_per_s": {"ωB97M-V": -3.5, "PBE0-D3(BJ)": -3.8, "r²SCAN-D4": -6.2, "ωB97M(2)": -5.0, "CCSD(T)": -4.5}, "spread_across_methods_in_powers_of_ten": 2.7, "in_ωB97M-V": {"set_by": "the products' parting", "ΔH_kJ_per_mol": 285, "log10_of_the_prefactor_of_exp(−ΔH/RT)_per_s": 18.6}}}, "species": [{"species": "MoO(OH)4", "name": "tetrahydroxooxomolybdenum", "formula": "H4MoO5", "spin": "singlet", "starts_relaxed": {"by the learned potential": 32, "by DFT, until clearly higher": 3}, "in_PBE0-D3(BJ)": {"bonds_to_the_centre": [{"ligand": "O", "count": 1, "distances_Å": {"Mo–O": 1.656}, "bond_order": 1.87, "relaxed_force_constant_N_per_m": 894, "ligand's_intrinsic_charge_e": -0.48}, {"ligand": "OH", "count": 1, "distances_Å": {"Mo–O": 1.934}, "bond_order": 0.77, "relaxed_force_constant_N_per_m": 250, "ligand's_intrinsic_charge_e": -0.42}, {"ligand": "OH", "count": 2, "distances_Å": {"Mo–O": 1.873}, "bond_order": 0.93, "relaxed_force_constant_N_per_m": 366, "ligand's_intrinsic_charge_e": -0.31}, {"ligand": "OH", "count": 1, "distances_Å": {"Mo–O": 1.917}, "bond_order": 0.81, "relaxed_force_constant_N_per_m": 235, "ligand's_intrinsic_charge_e": -0.39}], "angles_degrees": {"O–Mo–O": [77, 81, 88, 96, 103, 105, 106, 111, 145, 147]}, "centre's_charge_e": {"intrinsic": 1.94, "Bader": 2.85}, "dipole_moment_D": 3.22, "highest_filled_level_eV": -8.95, "orbital_gap_eV": 5.56, "zero_point_energy_kJ_per_mol": 153.6, "entropy_at_298_K_J_per_mol_K": 378, "strongest_harmonic_infrared_bands_[cm⁻¹,km/mol]": [[642, 182], [674, 610], [1071, 178], [3861, 191], [3895, 363]], "atoms_Å": "Mo 0.000 0.000 0.000; O 0.877 -0.325 1.367; O -1.783 -0.648 0.374; H -1.795 -1.581 0.608; O 1.062 1.154 -1.023; H 0.702 1.982 -1.350; O 0.272 -1.520 -1.064; H -0.276 -1.762 -1.814; O -1.009 1.617 0.203; H -1.889 1.438 0.547"}}, {"species": "MoO(OH)3", "name": "trihydroxooxomolybdenum", "formula": "H3MoO4", "spin": "doublet", "⟨S²⟩_in_ωB97M-V": 0.753, "starts_relaxed": {"by the learned potential": 32, "by DFT, until clearly higher": 6}, "in_PBE0-D3(BJ)": {"bonds_to_the_centre": [{"ligand": "O", "count": 1, "distances_Å": {"Mo–O": 1.665}, "bond_order": 1.89, "relaxed_force_constant_N_per_m": 860, "ligand's_intrinsic_charge_e": -0.55}, {"ligand": "OH", "count": 1, "distances_Å": {"Mo–O": 1.878}, "bond_order": 0.88, "relaxed_force_constant_N_per_m": 385, "ligand's_intrinsic_charge_e": -0.39}, {"ligand": "OH", "count": 1, "distances_Å": {"Mo–O": 1.903}, "bond_order": 0.87, "relaxed_force_constant_N_per_m": 366, "ligand's_intrinsic_charge_e": -0.4}, {"ligand": "OH", "count": 1, "distances_Å": {"Mo–O": 1.888}, "bond_order": 0.9, "relaxed_force_constant_N_per_m": 385, "ligand's_intrinsic_charge_e": -0.38}], "angles_degrees": {"O–Mo–O": [90, 111, 112, 113, 117]}, "centre's_charge_e": {"intrinsic": 1.73, "Bader": 2.5}, "centre's_intrinsic_spin_population": 0.93, "dipole_moment_D": 3.14, "highest_filled_level_eV": -6.38, "orbital_gap_eV": 4.16, "zero_point_energy_kJ_per_mol": 114.5, "entropy_at_298_K_J_per_mol_K": 361, "strongest_harmonic_infrared_bands_[cm⁻¹,km/mol]": [[608, 132], [672, 153], [710, 286], [1043, 223], [3877, 254]], "atoms_Å": "Mo 0.000 0.000 0.000; O 0.542 -0.057 1.573; O -1.860 0.086 -0.251; H -2.311 0.139 -1.096; O 0.928 1.337 -0.986; H 0.916 2.238 -0.654; O 0.819 -1.341 -1.046; H 1.484 -1.035 -1.672"}}, {"species": "OH", "name": "hydroxyl radical", "formula": "HO", "smiles": "[OH]", "spin": "doublet", "⟨S²⟩_in_ωB97M-V": 0.753}], "run_times": ["search over shapes, conformers and spins, with the learned potential OrbMol-v2, 3 runs (2 to 10 atoms): 14 to 72 s each on 4 vCPUs (Intel Xeon).", "PBE0-D3(BJ) relaxations and vibrations, in the DFT code, 3 runs (2 to 10 atoms): 5 to 802 s each on 4 vCPUs (AMD EPYC).", "single points in four functionals, with PBE0's charges and bond orders, in the DFT code, 3 runs (2 to 10 atoms): 8 to 90 s each on 4 vCPUs (AMD EPYC).", "PBE0 single points without and with spin–orbit coupling, in the DFT code, 3 runs (2 to 10 atoms): 4 to 49 s each on 4 vCPUs (AMD EPYC).", "CCSD(T) in a triple-zeta basis, and MP2 in a quadruple-zeta one, in the DFT code (10 atoms): 43 s on 16 vCPUs (AMD EPYC).", "CCSD(T) in a triple-zeta basis, and MP2 in a quadruple-zeta one, in the DFT code (8 atoms): 273 s on 8 vCPUs (AMD EPYC).", "CCSD(T) in a triple-zeta basis, and MP2 in a quadruple-zeta one, in the DFT code (2 atoms): 3 s on 4 vCPUs (AMD EPYC).", "PBE0-D3(BJ) single points of the two unrelaxed fragments, in the DFT code (8 atoms): 9 s on 4 vCPUs (AMD EPYC)."]}